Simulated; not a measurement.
{"subject": "A step of wet etching: the Si–Cl bond of Si(SiH₃)₃–Cl, attacked in water by HF, with 2 further water molecules", "context": "The cluster is a free molecule that stands for one site of silicon after a halogen's etch, with no lattice to hold it. The etchant is met in dilute HF. Clusters and etchants are crossed systematically, so this needn't be a workable etch, and one step's rate isn't a film's etch rate.", "cluster_smiles": "[SiH3][Si:1]([SiH3])([SiH3])[Cl:2]", "etchant_smiles": "[FH:3]", "numbered_atoms": "1 is the centre, 2 leaves it, and 3 or an atom like it attacks. Protons on N, O, S and halogens are free to move, so the names are of the starting forms.", "total_charge": 0, "method": {"search": "A learned potential (OrbMol-v2), with a correction for the solvent that we fitted to DFT, searched at random for the complexes, intermediates and saddles, with protons passing directly or by way of the other molecules. It kept only paths on which the named etchant breaks the named bond, though a water may bind the centre too, and which leave the cluster's other bonds whole. So an attack by another of the molecules, on another bond or on a capping group may be faster. Most of that search ran on a quicker network that we taught to copy the potential, which then refined the lowest. All structures are closed shells, so no path by way of radicals, or of the solid's own electrons and holes, was searched.", "structures_and_vibrations": "B3LYP-D4 in PySCF, in a C-PCM continuum of water with SMD's radii (but at least 2 Å for metals), then converged the lowest candidates, followed each saddle downhill to both its ends by relaxations in short steps, and gave the vibrations, by differences of its forces. Its basis is def2-SVP on H to F, and def2-TZVP on heavier atoms without the main groups' f functions, with diffuse functions on N, chalcogens and halogens. Every structure, vibration and energy here is from DFT or beyond. ", "energies": "Final energies are single points by PySCF, in the def2-TZVPD basis with density fitting, in SMD's continuum of water at 25 °C, with SMD18's radii for Br and I and at least 2 Å for each metal. Elements past Kr have def2's scalar-relativistic core potentials, and there is no other relativity, no spin–orbit coupling and no counterpoise correction. The second continuum is C-PCM, with 1.2 times the van der Waals radii (1.32 Å for H, and at least 2.4 Å for metals) and no surface tensions. The values in a vacuum are on the same structures. There most ions with two or more negative charges don't bind their last electrons, which only the basis holds in. CCSD(T) is a composite estimate of its basis limit in a vacuum, with ωB97M-V's solvation energy added: Hartree–Fock in quadruple zeta, MP2's correlation extrapolated from triple and quadruple zeta (both by PySCF), and Psi4's DLPNO-CCSD(T) less its local MP2 in triple zeta, with its normal cut-offs, but for a tight one on pairs and looser ones on triples. The bases are jun-cc-pV(n+d)Z for H, B to F and Al to Cl, cc-pwCVnZ for the d block, and aug-cc-pwCVnZ less its highest diffuse shell for the heavier p block, with core potentials from Cu on. The d block's outer cores and the heavier p block's d shells are correlated, and other cores are frozen. On 14 small reactions of ours, the local approximation was 0.014 eV (0.6% of their mean size) from canonical CCSD(T) on average, and at most 0.04 eV (3%), and bound every complex a little too weakly.", "charges_and_bond_orders": "Charges, Wiberg's bond orders (both in intrinsic atomic orbitals) and frontier levels are ωB97M-V's in SMD. Atoms are numbered by their lines in that point's own structure, and angles are in degrees.", "free_energies": "A free energy adds to each method's energy the zero-point and thermal terms of a rigid rotor and harmonic oscillator, with Grimme's free-rotor entropy for soft modes, at 1 mol/L. Each state is the lowest arrangement that was found for it, with no symmetry number or entropy of conformers, so values are for one bond. Changes of conformer and of hydrogen bonds, the moves of protons away from an intermediate's centre or within the reactants' and products' complexes, and a metal's uptake of water are all taken to be fast.", "barriers_and_rates": "The barrier is the largest rise in free energy along the path, from the separate reactants, their complex, or any intermediate that is reached before that rise's top. B3LYP-D4, with estimated thermal terms, judges which minima off the path are so reached. But where such a minimum seemed deep enough to raise the barrier, and its way in lay within about 30 kJ/mol of that top, ωB97M-V at 25 °C settles it for all methods. Every method's barrier is along the path that is lowest by ωB97M-V, which needn't be its own lowest. Rates are Eyring's, with no tunnelling or recrossing. The continuum is that of pure water at 25 °C at every temperature, which is a rough stand-in for a hot or concentrated bath, and its own entropy is counted in the energy. Bringing molecules together costs a gas's entropy here, so a barrier from the separate reactants probably grows too fast with temperature, by roughly 15 kJ/mol in 100 K, and these rates give no reliable activation energy."}, "known_errors": "These calculations missed their check against measurements, in every method. On 31 measured rates of molecules in water, ωB97M-V's barriers are 13 kJ/mol (17%) off on average, which is over a hundredfold in rate. It orders 49 of 53 clearly different pairs of molecules' rates rightly, but its differences are about as far off as the measured ones are large. Against 19 etch rates of Si, Ge and their compounds, each taken as one site's barrier, it's 27 kJ/mol (30%) off, and orders only 16 of 21 clear pairs rightly, so it doesn't predict selectivities. Its 22 activation energies are 30 kJ/mol (51%) too low on average. No molecule tested an oxidation, fluoride's attack on Si, or any bond of Si or Ge but Si–O, and nothing tested HfO₂, ZrO₂, a low-k film or any III–V compound but AlN. In our own tests, three new searches in place of the one, with an earlier and less thorough way of following them up, moved 102 barriers by 4 kJ/mol (6%) on average, 13 of them by over 10, and by at most 26. Converging and vibrating the structures again in a triple-zeta basis on every atom moved 21 smaller cases' barriers by 1.2 kJ/mol (1.4%) on average, and by at most 4. The forces leave out the grid's response. Adding it, on a finer grid, moved 34 structures' free energies by 0.3 kJ/mol on average (0.4% of a typical barrier), and by at most 3.", "separate_reactants": {"about": "The zero of every level is the cluster alone at 1 mol/L, and the etchant together with its waters at 1 mol/L, each in the continuum.", "cluster": {"centre": "Si2", "centre's_charge": 0.22, "centre's_neighbours": [{"atoms": "Si2–Cl5", "group": "Cl, which leaves", "length_ang": 2.128, "bond_order": 0.82, "charge": -0.38, "hydrogen_bonds_accepted": 0}, {"atoms": "Si2–Si1", "group": "SiH₃", "length_ang": 2.348, "bond_order": 0.97, "charge": 0.42, "angle_from_the_leaving_atom": 107}, {"atoms": "Si2–Si3", "group": "SiH₃", "length_ang": 2.348, "bond_order": 0.97, "charge": 0.41, "angle_from_the_leaving_atom": 106}, {"atoms": "Si2–Si4", "group": "SiH₃", "length_ang": 2.348, "bond_order": 0.97, "charge": 0.42, "angle_from_the_leaving_atom": 107}], "highest_filled_eV": -9.617, "lowest_empty_eV": 0.582}, "etchant_with_its_waters": {"molecules": "HF + 2 H₂O", "highest_filled_eV": -11.916}}, "mechanism": "associative: the centre takes a new group, and the bond breaks afterwards", "lowest_path_found": [{"point": "the reactants' complex", "molecules": "Si₄H₉Cl + HF + 2 H₂O", "free_energy_at_25_C_kJ_per_mol": {"ωB97M-V": 30.3, "PBE0-D3(BJ)": 34.3, "r²SCAN-D4": 32.9, "LC-ωPBE-D3(BJ)": 32.9, "CCSD(T)": 35.9, "ωB97M-V in C-PCM": 35.1}, "energy_without_thermal_terms_by_ωB97M-V_kJ_per_mol": -23.1, "centre": "Si2", "centre's_charge": 0.23, "centre's_neighbours": [{"atoms": "Si2–Cl5", "group": "Cl, which leaves", "length_ang": 2.158, "bond_order": 0.77, "charge": -0.41, "hydrogen_bonds_accepted": 0}, {"atoms": "Si2–Si1", "group": "SiH₃", "length_ang": 2.35, "bond_order": 0.97, "charge": 0.42, "angle_from_the_leaving_atom": 102}, {"atoms": "Si2–Si3", "group": "SiH₃", "length_ang": 2.348, "bond_order": 0.97, "charge": 0.42, "angle_from_the_leaving_atom": 100}, {"atoms": "Si2–Si4", "group": "SiH₃", "length_ang": 2.352, "bond_order": 0.97, "charge": 0.42, "angle_from_the_leaving_atom": 105}]}, {"point": "saddle 1", "what": "Between the two ends of its descents, Si2–F6 forms and H18 moves from F6 to O7.", "unstable_mode_per_cm": "213i", "that_mode_mostly_changes": ["F6–H18", "Si2–F6", "O7–H18"], "free_energy_at_25_C_kJ_per_mol": {"ωB97M-V": 33.1, "PBE0-D3(BJ)": 38.4, "r²SCAN-D4": 32.1, "LC-ωPBE-D3(BJ)": 37.5, "CCSD(T)": 48.6, "ωB97M-V in C-PCM": 43.7}, "energy_without_thermal_terms_by_ωB97M-V_kJ_per_mol": -18.6, "centre": "Si2", "centre's_charge": 0.28, "centre's_neighbours": [{"atoms": "Si2–Cl5", "group": "Cl, which leaves", "length_ang": 2.263, "bond_order": 0.61, "charge": -0.5, "hydrogen_bonds_accepted": 0}, {"atoms": "Si2–Si1", "group": "SiH₃", "length_ang": 2.34, "bond_order": 0.98, "charge": 0.43, "angle_from_the_leaving_atom": 94}, {"atoms": "Si2–Si3", "group": "SiH₃", "length_ang": 2.342, "bond_order": 0.98, "charge": 0.42, "angle_from_the_leaving_atom": 94}, {"atoms": "Si2–Si4", "group": "SiH₃", "length_ang": 2.342, "bond_order": 0.98, "charge": 0.42, "angle_from_the_leaving_atom": 93}, {"atoms": "Si2–F6", "group": "F", "length_ang": 2.255, "bond_order": 0.16, "charge": -0.59, "hydrogen_bonds_accepted": 1, "angle_from_the_leaving_atom": 179}], "other_changing_bonds": [{"atoms": "F6–H18", "length_ang": 1.159, "bond_order": 0.39}, {"atoms": "O7–H18", "length_ang": 1.188, "bond_order": 0.44}]}, {"point": "intermediate 1", "what": "an adduct", "molecules": "Si₄H₉ClF⁻ + H₃O⁺ + H₂O", "free_energy_at_25_C_kJ_per_mol": {"ωB97M-V": 25.4, "PBE0-D3(BJ)": 34.2, "r²SCAN-D4": 27.4, "LC-ωPBE-D3(BJ)": 34.0, "CCSD(T)": 41.9, "ωB97M-V in C-PCM": 40.7}, "energy_without_thermal_terms_by_ωB97M-V_kJ_per_mol": -39.0, "centre": "Si2", "centre's_charge": 0.43, "centre's_neighbours": [{"atoms": "Si2–Cl5", "group": "Cl, which leaves", "length_ang": 2.628, "bond_order": 0.3, "charge": -0.68, "hydrogen_bonds_accepted": 0}, {"atoms": "Si2–Si1", "group": "SiH₃", "length_ang": 2.338, "bond_order": 0.97, "charge": 0.39, "angle_from_the_leaving_atom": 82}, {"atoms": "Si2–Si3", "group": "SiH₃", "length_ang": 2.338, "bond_order": 0.97, "charge": 0.41, "angle_from_the_leaving_atom": 82}, {"atoms": "Si2–Si4", "group": "SiH₃", "length_ang": 2.339, "bond_order": 0.97, "charge": 0.39, "angle_from_the_leaving_atom": 81}, {"atoms": "Si2–F6", "group": "F", "length_ang": 1.772, "bond_order": 0.42, "charge": -0.6, "hydrogen_bonds_accepted": 1, "angle_from_the_leaving_atom": 180}]}, {"point": "saddle 2", "what": "Between the two ends of its descents, Si2–Cl5 breaks and H22 moves from O8 to O7.", "unstable_mode_per_cm": "83i", "that_mode_mostly_changes": ["Si2–Cl5"], "free_energy_at_25_C_kJ_per_mol": {"ωB97M-V": 58.2, "PBE0-D3(BJ)": 68.7, "r²SCAN-D4": 59.4, "LC-ωPBE-D3(BJ)": 69.6, "CCSD(T)": 76.0, "ωB97M-V in C-PCM": 75.8}, "energy_without_thermal_terms_by_ωB97M-V_kJ_per_mol": -4.3, "centre": "Si2", "centre's_charge": 0.48, "centre's_neighbours": [{"atoms": "Si2–Cl5", "group": "Cl, which leaves", "length_ang": 3.133, "bond_order": 0.1, "charge": -0.8, "hydrogen_bonds_accepted": 0}, {"atoms": "Si2–Si1", "group": "SiH₃", "length_ang": 2.345, "bond_order": 0.97, "charge": 0.4, "angle_from_the_leaving_atom": 69}, {"atoms": "Si2–Si3", "group": "SiH₃", "length_ang": 2.345, "bond_order": 0.97, "charge": 0.4, "angle_from_the_leaving_atom": 69}, {"atoms": "Si2–Si4", "group": "SiH₃", "length_ang": 2.36, "bond_order": 0.97, "charge": 0.39, "angle_from_the_leaving_atom": 104}, {"atoms": "Si2–F6", "group": "F", "length_ang": 1.708, "bond_order": 0.51, "charge": -0.59, "hydrogen_bonds_accepted": 1, "angle_from_the_leaving_atom": 149}], "other_changing_bonds": [{"atoms": "O7–H22", "length_ang": 1.364, "bond_order": 0.29}, {"atoms": "O8–H22", "length_ang": 1.102, "bond_order": 0.53}]}, {"point": "the products' complex", "molecules": "Si₄H₉F + Cl⁻ + H₃O⁺ + H₂O", "free_energy_at_25_C_kJ_per_mol": {"ωB97M-V": 9.2, "PBE0-D3(BJ)": 16.7, "r²SCAN-D4": 9.4, "LC-ωPBE-D3(BJ)": 17.7, "CCSD(T)": 22.1, "ωB97M-V in C-PCM": 22.3}, "energy_without_thermal_terms_by_ωB97M-V_kJ_per_mol": -50.6, "centre": "Si2", "centre's_charge": 0.52, "centre's_neighbours": [{"atoms": "Si2–Cl5", "group": "Cl, which leaves", "length_ang": 2.992, "bond_order": 0.13, "charge": -0.66, "hydrogen_bonds_accepted": 1}, {"atoms": "Si2–Si1", "group": "SiH₃", "length_ang": 2.349, "bond_order": 0.97, "charge": 0.39}, {"atoms": "Si2–Si3", "group": "SiH₃", "length_ang": 2.35, "bond_order": 0.97, "charge": 0.39}, {"atoms": "Si2–Si4", "group": "SiH₃", "length_ang": 2.349, "bond_order": 0.97, "charge": 0.39}, {"atoms": "Si2–F6", "group": "F", "length_ang": 1.681, "bond_order": 0.53, "charge": -0.62, "hydrogen_bonds_accepted": 0}], "imaginary_modes_counted_as_real_per_cm": ["34i"]}], "barrier": {"at_25_C_kJ_per_mol": {"ωB97M-V": 58.2, "PBE0-D3(BJ)": 68.7, "r²SCAN-D4": 59.4, "LC-ωPBE-D3(BJ)": 69.6, "CCSD(T)": 76.0, "ωB97M-V in C-PCM": 75.8}, "range_over_the_methods_kJ_per_mol": 17.8, "that_range_as_percent_of_ωB97M-V's_barrier": 31, "by_ωB97M-V_it_runs": "from the separate reactants to saddle 2", "its_parts_by_ωB97M-V_kJ_per_mol": {"energy_in_a_vacuum": 77.9, "the_continuum": -82.3, "zero_point_energy": 9.9, "thermal_enthalpy": -1.9, "minus_T_times_entropy": 54.6}, "the_same_rise_by_the_structures'_B3LYP-D4_kJ_per_mol": 78.0}, "rates": [{"celsius": 25, "barrier_by_ωB97M-V_kJ_per_mol": 58.2, "log10_of_the_rate_per_second_with_1_mol_per_L_of_etchant": {"ωB97M-V": 2.6, "PBE0-D3(BJ)": 0.8, "r²SCAN-D4": 2.4, "LC-ωPBE-D3(BJ)": 0.6, "CCSD(T)": -0.5, "ωB97M-V in C-PCM": -0.5}, "log10_of_the_dilute_rate_constant_from_the_separate_reactants_by_ωB97M-V_L_per_mol_s": 2.6}, {"celsius": 80, "barrier_by_ωB97M-V_kJ_per_mol": 68.3, "log10_of_the_rate_per_second_with_1_mol_per_L_of_etchant": {"ωB97M-V": 2.8, "PBE0-D3(BJ)": 1.2, "r²SCAN-D4": 2.6, "LC-ωPBE-D3(BJ)": 1.1, "CCSD(T)": 0.1, "ωB97M-V in C-PCM": 0.2}}], "net_reaction": {"about": "That bond's reaction with the neutral reagent, between separate molecules in the continuum with no explicit water, each at 1 mol/L but for water, which is pure. Against eight measured equilibria, ωB97M-V's net reactions are 28 kJ/mol (109%) too favourable for the four in which HF replaces a borate's OH, and 6 (47%) off on average for the rest. Against the NBS tables (Wagman et al., J. Phys. Chem. Ref. Data 11, Suppl. 2, 1982), ωB97M-V in SMD hydrates a lone HF 14 kJ/mol (43%) too weakly, and a water 4 kJ/mol (16%) too strongly, which by itself makes the side with HF too high.", "smiles": "F + [SiH3][Si]([SiH3])([SiH3])Cl >> Cl + F[Si]([SiH3])([SiH3])[SiH3]", "free_energy_at_25_C_kJ_per_mol": {"ωB97M-V": -9.4, "PBE0-D3(BJ)": -1.6, "r²SCAN-D4": -11.5, "LC-ωPBE-D3(BJ)": -6.6, "CCSD(T)": -6.7, "ωB97M-V in C-PCM": -12.8}, "energy_without_thermal_terms_by_ωB97M-V_kJ_per_mol": -3.2}, "starts_in_the_search": 11857, "series": ["Si–Cl, with H or SiH₃ on the centre, in which what changes is the number of SiH₃ groups on the centre", "Si(SiH₃)₃–Cl with each etchant"], "structures_ang": {"the separate cluster": ["Si 0.657 1.879 1.065", "Si -0.379 0.236 -0.254", "Si 1.070 -0.647 -1.876", "Si -1.388 -1.443 1.040", "Cl -1.948 1.209 -1.313", "H -0.328 2.460 2.014", "H 1.196 2.957 0.197", "H 1.770 1.257 1.828", "H 1.616 0.451 -2.715", "H 2.188 -1.349 -1.195", "H 0.336 -1.608 -2.739", "H -2.103 -2.399 0.157", "H -0.334 -2.166 1.799", "H -2.352 -0.836 1.992"], "the reactants' complex": ["Si 0.083 -2.774 0.435", "Si 1.267 -0.751 0.270", "Si 1.297 0.287 -1.836", "Si 0.973 0.707 2.092", "Cl 3.315 -1.416 0.403", "F -2.428 -1.042 -1.813", "O -1.506 2.867 -0.310", "O -1.523 0.213 0.107", "H 0.747 -3.608 1.472", "H 0.140 -3.498 -0.862", "H -1.335 -2.570 0.819", "H 1.714 -0.717 -2.851", "H 2.316 1.370 -1.798", "H -0.007 0.867 -2.232", "H 0.709 2.089 1.612", "H -0.165 0.265 2.939", "H 2.207 0.720 2.919", "H -2.078 -0.526 -1.041", "H -1.424 3.064 -1.257", "H -0.685 3.206 0.082", "H -2.065 0.049 0.896", "H -1.553 1.197 -0.047"], "saddle 1": ["Si 2.721 0.205 1.883", "Si 0.803 0.720 0.645", "Si -1.297 0.539 1.666", "Si 0.975 0.949 -1.679", "Cl 0.959 2.948 1.012", "F 0.674 -1.502 0.282", "O -1.136 -2.359 -0.940", "O -2.525 -0.442 -2.054", "H 2.537 0.696 3.275", "H 3.879 0.928 1.290", "H 3.040 -1.244 1.930", "H -1.783 -0.859 1.792", "H -1.225 1.142 3.023", "H -2.287 1.310 0.866", "H 0.899 -0.335 -2.421", "H 2.276 1.598 -1.991", "H -0.113 1.841 -2.161", "H -0.224 -1.926 -0.314", "H -1.668 -1.605 -1.354", "H -1.739 -2.829 -0.340", "H -2.628 0.362 -1.520", "H -2.136 -0.138 -2.890"], "intermediate 1": ["Si 0.314 -0.608 -2.066", "Si 0.719 -0.733 0.233", "Si 2.665 -1.810 0.953", "Si -1.139 -0.753 1.655", "Cl -0.055 -3.213 -0.159", "F 1.234 0.943 0.496", "O -2.518 2.074 -0.613", "O -0.248 2.940 -0.085", "H 1.149 -1.576 -2.823", "H -1.118 -0.875 -2.366", "H 0.624 0.755 -2.592", "H 3.698 -0.826 1.393", "H 3.261 -2.619 -0.142", "H 2.384 -2.703 2.107", "H -2.386 -1.041 0.901", "H -0.984 -1.770 2.728", "H -1.322 0.570 2.322", "H 0.371 2.178 0.141", "H -2.511 1.222 -1.082", "H -3.031 1.918 0.198", "H 0.105 3.382 -0.880", "H -1.211 2.546 -0.317"], "saddle 2": ["Si -1.412 -1.693 0.451", "Si 0.631 -0.721 -0.163", "Si 1.074 1.262 -1.334", "Si 1.998 -2.418 -1.069", "Cl -1.547 -0.235 -2.361", "F 1.270 -0.336 1.374", "O -2.069 2.077 0.676", "O -0.389 1.629 2.424", "H -2.536 -0.745 0.641", "H -1.796 -2.787 -0.471", "H -1.162 -2.326 1.785", "H 2.318 1.815 -0.711", "H 0.044 2.321 -1.232", "H 1.401 0.981 -2.752", "H 3.402 -1.948 -1.221", "H 1.997 -3.624 -0.198", "H 1.476 -2.797 -2.408", "H 0.266 0.941 2.150", "H -1.865 2.920 0.236", "H -2.093 1.415 -0.042", "H 0.112 2.447 2.601", "H -1.119 1.822 1.621"], "the products' complex": ["Si -1.314 0.440 1.738", "Si 0.989 0.643 1.321", "Si 1.715 2.847 0.947", "Si 1.886 -0.934 -0.171", "Cl -0.282 1.387 -1.283", "F 1.695 0.243 2.792", "O -1.860 -2.793 -1.077", "O -1.346 -0.955 -2.688", "H -2.023 1.735 1.579", "H -1.959 -0.573 0.865", "H -1.516 -0.005 3.150", "H 2.526 2.960 -0.292", "H 2.578 3.274 2.087", "H 0.579 3.801 0.869", "H 2.657 -0.287 -1.263", "H 2.825 -1.826 0.572", "H 0.839 -1.799 -0.768", "H -2.170 -0.692 -3.140", "H -1.018 -3.191 -0.795", "H -2.241 -2.416 -0.265", "H -0.988 -0.132 -2.184", "H -1.572 -1.724 -1.993"]}, "run_times": ["search by a learned potential (OrbMol-v2) plus a model of solvation, 4 runs (8 to 22 atoms): 19 to 1,321 s each on 16 vCPUs (AMD EPYC).", "convergence of saddles, with the descents to their ends, by B3LYP-D4 in C-PCM water, in PySCF, 2 runs (22 atoms): 452 to 501 s each on 8 vCPUs (AMD EPYC).", "relaxation of the lowest candidates by B3LYP-D4 in C-PCM water, in PySCF, 3 runs (22 atoms): 314 to 414 s each on 8 vCPUs (AMD EPYC, Intel Xeon).", "vibrations by B3LYP-D4 in C-PCM water, in PySCF, 7 runs (14 to 22 atoms): 146 to 484 s each on 16 vCPUs (AMD EPYC).", "relaxation of the lowest candidates by B3LYP-D4 in C-PCM water, in PySCF, 5 runs (2 to 14 atoms): 12 to 59 s each on 4 vCPUs (AMD EPYC).", "vibrations by B3LYP-D4 in C-PCM water, in PySCF, 3 runs (2 to 8 atoms): 7 to 36 s each on 4 vCPUs (AMD EPYC).", "search by a learned potential (OrbMol-v2) plus a model of solvation, 2 runs (2 atoms): 9 to 11 s each on 4 vCPUs (AMD EPYC).", "def2-TZVPD single points in PySCF, in four functionals in SMD water, and in ωB97M-V also in C-PCM and a vacuum, 10 runs (2 to 22 atoms): 9 to 670 s each on 4 vCPUs (AMD EPYC, Intel Xeon)."]}